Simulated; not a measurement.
{"formula": "KCo3Fe(PO4)3", "space_group": "Pnnm", "property": "Bader charges", "method": {"name": "r²SCAN+U (U = 2.3 eV on Co and 2.5 eV on Fe), with Bader's analysis of the density", "program": "our DFT code", "known_error": "In our tests on over 100 crystals, our DFT code's and VASP's mean charges of an element differed by 0.01 e in the median, and by about 0.3 e at most, in perchlorates, where our DFT code's match a calculation with all the electrons."}, "notes": ["A Bader charge is not an oxidation state: in a salt it's usually smaller, and in an alloy it also counts how the atoms share the space.", "Our own script averages the atoms' charges, and gives any maximum of the density on a bond between two like atoms of a non-metal or metalloid to those atoms.", "The remaining notes are on the crystal's structure and ground state.", "In our tests on oxides, the gap in r²SCAN with a U missed measured ones by 0.5 eV on average, and was about as often too wide as too narrow.", "r²SCAN+U can choose the wrong magnetic order, or give one to a crystal that really has none."], "caution": "The crystal's structure or ground state is in some doubt; see the notes after the results.", "structure": {"cell": {"a": 9.682, "b": 16.552, "c": 6.189}, "sites": [["K", "4g", 0.2012, 0.0346, 0], ["Co", "4g", 0.0417, 0.5904, 0], ["Co", "8h", 0.2445, 0.297, 0.2508], ["Fe", "4g", 0.4841, 0.6406, 0], ["P", "4g", 0.0378, 0.2182, 0], ["P", "4g", 0.2887, 0.4617, 0], ["P", "4g", 0.4526, 0.1664, 0], ["O", "4g", 0.102, 0.3057, 0], ["O", "4g", 0.1208, 0.7752, 0], ["O", "4g", 0.131, 0.4766, 0], ["O", "4g", 0.3568, 0.5435, 0], ["O", "4g", 0.388, 0.8214, 0], ["O", "4g", 0.3813, 0.2528, 0], ["O", "8h", 0.0932, 0.6215, 0.2983], ["O", "8h", 0.0943, 0.1785, 0.2049], ["O", "8h", 0.1681, 0.9102, 0.3009]], "relaxed_in": "r²SCAN+U (U = 2.3 eV on Co and 2.5 eV on Fe)", "starting_structure": "a calculated one from the Materials Project"}, "values": {"mean_charges_e": {"K": 0.89, "Co": 1.47, "Fe": 1.55, "P": 3.87, "O": -1.54}, "mean_basin_volumes_Å3": {"K": 19.9, "Co": 10.0, "Fe": 10.0, "P": 2.8, "O": 14.6}}, "ground_state": {"method": "r²SCAN+U", "program": "our DFT code", "energy_above_hull_meV_per_atom": 1, "magnetic_order": "ferrimagnetic", "kind_of_order_is_decided_in_this_method": false}, "notes_on_the_results": {"notes": ["The remaining notes are on the crystal's structure and ground state.", "The magnetic order is undecided, since the lowest states are too close to rank with confidence."]}, "run_times": {"this_property": ["Our DFT code, r²SCAN+U single point with Bader charges (80 atoms, 40 k-points, spin-polarised): 9.2 min on 16 vCPUs (Intel Xeon)."]}}